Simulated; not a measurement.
{"formula": "Ba3Sr2Ag2", "space_group": "C2/m", "property": "plasma frequency and Fermi velocity", "method": {"name": "r²SCAN", "program": "The DFT code and BoltzTraP2 26.3.1", "known_error": "In our tests on 28 metals, its plasma frequencies missed the measured ones by 13% in the median and were mostly too high, most of all in the magnets Fe and FeSn, at 1.7 and 2.6 times the measured."}, "notes": ["BoltzTraP2 interpolated the bands from 672 irreducible k-points. The sums over the Fermi surface are at 300 K, without spin–orbit coupling. The plasma frequency is Drude's, unscreened. All electrons are taken to have one mean free path λ, which isn't calculated. Correlations that make electrons heavier are left out.", "These are the figures of the magnetic order that is given, and can change much with that order."], "values": {"plasma_frequency_eV": 1.6, "rms_fermi_velocity_1e5_m_per_s": 2.32, "resistivity_times_mean_free_path_1e-16_ohm_m2": 48.2, "lowest_plasma_frequency_eV": 1.27, "highest_plasma_frequency_eV": 1.77, "resistivity_times_mean_free_path_along_best_axis_1e-16_ohm_m2": 41.2, "resistivity_times_mean_free_path_along_worst_axis_1e-16_ohm_m2": 66.4}, "structure": {"cell": {"a": 14.947, "b": 4.432, "c": 10.716, "beta": 115.6}, "sites": [["Ba", "2a", 0, 0, 0], ["Ba", "4i", 0.1148, 0, 0.4316], ["Sr", "4i", 0.3238, 0, 0.1869], ["Ag", "4i", 0.3229, 0, 0.7668]], "relaxed_in": "r²SCAN", "starting_structure": "a calculated one from the Alexandria database"}, "ground_state": {"method": "r²SCAN", "program": "dft", "energy_above_hull_meV_per_atom": null, "magnetic_order": "antiferromagnetic"}, "notes_on_the_results": {"notes": ["The plasma frequency is 1.77 eV at 8° from a, 1.71 along b and 1.27 at 8° from the normal to the ab plane, with a root mean square of 1.60. On their own k-mesh, these sums have 0.83 states per eV and atom at the Fermi level.", "The resistivity times λ is 41.2 × 10⁻¹⁶ Ω m² at 12° from the normal to the bc plane, 43.7 along b and 66.4 at 12° from c, with a harmonic mean of 48.2.", "The remaining notes are on the crystal's structure and ground state.", "The spin density's absolute value adds up to 1.93 μB per formula unit, and the moments within atomic spheres, without their signs, to 0.04. Before it's relaxed, this state lies 12.7 meV per atom below the one without spin. Another pattern of the spins is too close in energy to rank, so the pattern is in doubt, and with it the bands near the Fermi level. DFT often gives a metal weak moments that the real one lacks, so this one's may not be real.", "The lowest ferrimagnetic state lies 3.2 meV per atom above this one, with the full k-points and before either is relaxed.", "The energy above the hull has no value, since the competing phases weren't searched for spins that no one atom holds, which could lower them too."]}, "run_times": {"this_property": ["r²SCAN single point with band energies (14 atoms, 144 k-points, bands at 44 k-points, spin-polarised): 5.1 min on 4 vCPUs (Intel Xeon).", "r²SCAN single point with band energies, 7 runs (14 atoms, 144 k-points, spin-polarised): from 87 s (bands at 95 k-points) to 8.6 min (bands at 336 k-points) on 16 vCPUs (Intel Xeon), summing to 29 min.", "BoltzTraP2, band interpolation and Boltzmann transport, 4 runs (14 atoms, 22 bands): from 4 s (44 irreducible k-points) to 6 s (672 irreducible k-points) on 4 vCPUs, summing to 21 s.", "Together these used 8.2 vCPU-hours."]}}